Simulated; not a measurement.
{"formula": "Ca2Ir2Cu", "space_group": "Immm", "property": "phonon-limited electrical resistivity", "method": {"name": "Harmonic phonons and their coupling to the electrons by linear response in r²SCAN, without spin–orbit coupling, and then the Boltzmann equation, whose result our own script scales to the converged plasma energy", "program": "dft", "known_error": "In our tests it gave 0.35 to 1.6 times the measured resistivities of 37 compounds, and typically 0.85 times."}, "notes": ["The mesh of phonons stands for a supercell 13 Å wide. The electrons' smearing of 0.4 eV, with which the phonons were calculated, can hide a weak charge-density wave. For the sums over the Fermi surface, the phonons and their coupling were interpolated onto a much denser mesh.", "The resistivity that is given without an axis is the inverse of the conductivity's mean over directions, the mean free path is a mean too, and the plasma energy a root mean square.", "Spin–orbit coupling is left out, which may matter with Ir.", "In our tests on 20 superconductors, λ in r²SCAN was typically 1.5 times the value inferred from experiment."], "structure": {"cell": {"a": 4.446, "b": 5.031, "c": 8.973}, "sites": [["Ca", "4i", 0, 0, 0.3075], ["Ir", "4g", 0, 0.2561, 0], ["Cu", "2b", 0, 0.5, 0.5]], "relaxed_in": "r²SCAN", "starting_structure": "a calculated one from the Alexandria database"}, "values": {"resistivity_300K_microohm_cm": 10, "resistivity_by_axis_300K_microohm_cm": {"a": 34, "b": 4.0, "c": 55}, "resistivity_rise_300K_percent_per_K": 0.35, "resistivity_77K_microohm_cm": 1.9, "resistivity_of_8nm_wire_along_best_of_three_axes_300K_microohm_cm": 7.0, "current_weighted_mean_free_path_300K_nm": 18, "drude_lifetime_300K_fs": 25, "electronic_thermal_conductivity_by_wiedemann_franz_300K_W_per_m_K": 73, "plasma_energy_eV": 4.5, "plasma_energy_by_axis_eV": {"a": 2.5, "b": 7.0, "c": 2.0}, "root_mean_square_fermi_speed_1e6_m_per_s": 0.68, "states_of_both_spins_at_fermi_level_per_eV_per_atom": 0.34, "electron_phonon_coupling_lambda": 0.26, "transport_electron_phonon_coupling": 0.21, "phonon_energy_below_which_half_of_the_transport_coupling_lies_meV": 12, "phonon_energy_below_which_half_of_the_resistivity_at_77K_lies_meV": 12}, "ground_state": {"method": "r²SCAN", "program": "dft", "energy_above_hull_meV_per_atom": 1, "magnetic_order": "none"}, "notes_on_the_results": {"notes": ["In μΩ cm, the resistivity is 1207 times the transport coupling, λ_tr, over the square of the plasma energy in eV, times 0.97 for how fully 300 K excites the phonons, and times 0.81 for the rest: the current favours the states that scatter least, and the bands change within kT of the Fermi level. The rise with temperature and the value at 77 K are by Ziman's formula, which at 77 K lay 10 to 80% above the full Boltzmann equation in our tests.", "The wire is a square one along b, the best of three directions at right angles, whose walls scatter every electron diffusely. Wires in other directions may differ: in our two tests on cubic metals, they gave up to 7% more in NiAl, and about twice as much in ReO₃.", "The mean free path isn't scaled to the converged plasma energy, and its convergence with the mesh for the Fermi surface wasn't checked. With an eighth of the points on the mesh for the Fermi surface, the resistivity comes out 3% higher, and changes by up to 3% along single directions, and the wire's differs by 2%. The full mesh's density of states is within 3% of the converged one. The phonons' own mesh wasn't refined. At q = (0, 0.5, 0.5) and q = (0.5, 0, 0.5) in the reciprocal axes of the cell that is given, where a distortion would double the primitive cell, the phonons are merely interpolated, so an instability there could be missed."]}, "run_times": {"this_property": ["r²SCAN single point, 2 runs (5 atoms): 8 s (96 k-points) and 24 s (864 k-points) on 4 vCPUs (Intel Xeon).", "r²SCAN relaxation (5 atoms, 432 k-points, 4 steps): 24 s on 4 vCPUs (Intel Xeon).", "r²SCAN DFPT electron–phonon coupling with its ground state, Boltzmann resistivity and Eliashberg equations (5 atoms, 432 k-points, 16-point q-mesh, 8,192-point fine k- and q-mesh): 41 min on 60 vCPUs (Intel Xeon).", "Together these used 41 vCPU-hours."]}}